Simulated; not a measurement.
{"series": "Wet etching by H₃PO₄, with 3 further water molecules: Si–OSiH₃, with OH or F on the centre", "what_changes": "the number of F groups on the centre", "about": "These values are gathered from the members' own records, and the series may have further members that aren't given here. A pair of members is compared in the methods that have both. The methods disagree on it if two put it in opposite orders, each by more than any stated margin, and it's otherwise too close to tell if one is within that margin. Signs are counted likewise. A percentage is null where the mean size is within the margin. Agreement between methods doesn't show that they're right.", "quantities": [{"quantity": "the free-energy barrier at 25 °C, in kJ/mol, as the largest rise from the separate reactants, their complex or an intermediate", "methods_and_checks": ["Each cluster is a free molecule, whose name gives the bond that breaks after a dash, or as atoms 1 and 2 of its SMILES, and one step's rate isn't a film's etch rate. The functionals' values are def2-TZVPD single points by PySCF 2.15.1, in SMD water unless another continuum is named, on B3LYP-D4's structures, which a learned potential proposed, and with B3LYP-D4's vibrations. Any CCSD(T) is Psi4 1.11's DLPNO, with MP2's correction to the basis limit and ωB97M-V's solvation. The separate reactants are the cluster alone, and the etchant with its waters, each at 1 mol/L but for water, which is pure. Every method's barrier is along the path whose top is the lowest found by ωB97M-V, though it may start from a minimum beside that path, and every method's highest free energy is on that same path, which needn't be the lowest by the other methods. These calculations missed their check against measurements. ωB97M-V's barriers are 13 kJ/mol (17%) off on average for molecules in water, and order 49 of 53 clearly different pairs rightly, but its differences are about as far off as the measured ones are large. Against films' etch rates it's 27 kJ/mol (30%) off for Si, Ge and their compounds, and 44 (54%) too low for metals' oxides. It orders only 24 of 35 clear pairs of films rightly, and wrongly makes nitride faster than silica in dilute HF, and Ge slower than Si in H₂O₂."], "members": [{"member": "Si(OH)₃–OSiH₃", "note": "Associative.", "ωB97M-V": 69.3, "PBE0-D3(BJ)": 68.3, "r²SCAN-D4": 65.6, "LC-ωPBE-D3(BJ)": 70.4, "CCSD(T)": 77.3, "ωB97M-V in C-PCM": 70.9}, {"member": "Si(OH)₂F–OSiH₃", "note": "Associative.", "ωB97M-V": 70.2, "PBE0-D3(BJ)": 65.3, "r²SCAN-D4": 61.5, "LC-ωPBE-D3(BJ)": 69.2, "CCSD(T)": 81.2, "ωB97M-V in C-PCM": 73.3}, {"member": "Si(OH)F₂–OSiH₃", "note": "Associative.", "ωB97M-V": 48.3, "PBE0-D3(BJ)": 49.0, "r²SCAN-D4": 44.2, "LC-ωPBE-D3(BJ)": 50.7, "CCSD(T)": 58.6, "ωB97M-V in C-PCM": 52.4}, {"member": "SiF₃–OSiH₃", "note": "Associative.", "ωB97M-V": 49.6, "PBE0-D3(BJ)": 52.0, "r²SCAN-D4": 42.1, "LC-ωPBE-D3(BJ)": 48.5, "ωB97M-V in C-PCM": 56.8}]}, {"quantity": "the path's highest free energy above the separate reactants at 25 °C, in kJ/mol", "methods_and_checks": ["Each cluster is a free molecule, whose name gives the bond that breaks after a dash, or as atoms 1 and 2 of its SMILES, and one step's rate isn't a film's etch rate. The functionals' values are def2-TZVPD single points by PySCF 2.15.1, in SMD water unless another continuum is named, on B3LYP-D4's structures, which a learned potential proposed, and with B3LYP-D4's vibrations. Any CCSD(T) is Psi4 1.11's DLPNO, with MP2's correction to the basis limit and ωB97M-V's solvation. The separate reactants are the cluster alone, and the etchant with its waters, each at 1 mol/L but for water, which is pure. Every method's barrier is along the path whose top is the lowest found by ωB97M-V, though it may start from a minimum beside that path, and every method's highest free energy is on that same path, which needn't be the lowest by the other methods. These calculations missed their check against measurements. ωB97M-V's barriers are 13 kJ/mol (17%) off on average for molecules in water, and order 49 of 53 clearly different pairs rightly, but its differences are about as far off as the measured ones are large. Against films' etch rates it's 27 kJ/mol (30%) off for Si, Ge and their compounds, and 44 (54%) too low for metals' oxides. It orders only 24 of 35 clear pairs of films rightly, and wrongly makes nitride faster than silica in dilute HF, and Ge slower than Si in H₂O₂."], "members": [{"member": "Si(OH)₃–OSiH₃", "ωB97M-V": 69.3, "PBE0-D3(BJ)": 68.3, "r²SCAN-D4": 65.6, "LC-ωPBE-D3(BJ)": 70.4, "CCSD(T)": 77.3, "ωB97M-V in C-PCM": 70.9}, {"member": "Si(OH)₂F–OSiH₃", "ωB97M-V": 70.2, "PBE0-D3(BJ)": 65.3, "r²SCAN-D4": 61.5, "LC-ωPBE-D3(BJ)": 69.2, "CCSD(T)": 81.2, "ωB97M-V in C-PCM": 73.3}, {"member": "Si(OH)F₂–OSiH₃", "ωB97M-V": 48.3, "PBE0-D3(BJ)": 49.0, "r²SCAN-D4": 44.2, "LC-ωPBE-D3(BJ)": 50.7, "CCSD(T)": 58.6, "ωB97M-V in C-PCM": 52.4}, {"member": "SiF₃–OSiH₃", "ωB97M-V": 49.6, "PBE0-D3(BJ)": 52.0, "r²SCAN-D4": 42.1, "LC-ωPBE-D3(BJ)": 48.5, "ωB97M-V in C-PCM": 56.8}]}, {"quantity": "the free energy of the whole reaction with the neutral reagent, between separate molecules with no explicit water at 25 °C, in kJ/mol", "methods_and_checks": ["Each cluster is a free molecule, whose name gives the bond that breaks after a dash, or as atoms 1 and 2 of its SMILES, and one step's rate isn't a film's etch rate. The functionals' values are def2-TZVPD single points by PySCF 2.15.1, in SMD water unless another continuum is named, on B3LYP-D4's structures, which a learned potential proposed, and with B3LYP-D4's vibrations. Any CCSD(T) is Psi4 1.11's DLPNO, with MP2's correction to the basis limit and ωB97M-V's solvation. The separate reactants are the cluster alone, and the etchant with its waters, each at 1 mol/L but for water, which is pure.", "Against eight measured equilibria, ωB97M-V's net reactions are 28 kJ/mol (109%) too favourable for the four in which HF replaces a borate's OH, and 6 (47%) off on average for the rest."], "members": [{"member": "Si(OH)₃–OSiH₃", "ωB97M-V": 12.1, "PBE0-D3(BJ)": 12.0, "r²SCAN-D4": 12.3, "LC-ωPBE-D3(BJ)": 12.2, "CCSD(T)": 12.9, "ωB97M-V in C-PCM": 11.0}, {"member": "Si(OH)₂F–OSiH₃", "ωB97M-V": 17.0, "PBE0-D3(BJ)": 16.9, "r²SCAN-D4": 16.9, "LC-ωPBE-D3(BJ)": 16.7, "CCSD(T)": 17.7, "ωB97M-V in C-PCM": 18.8}, {"member": "Si(OH)F₂–OSiH₃", "ωB97M-V": 23.0, "PBE0-D3(BJ)": 22.6, "r²SCAN-D4": 22.3, "LC-ωPBE-D3(BJ)": 23.1, "CCSD(T)": 23.3, "ωB97M-V in C-PCM": 24.6}, {"member": "SiF₃–OSiH₃", "ωB97M-V": 25.9, "PBE0-D3(BJ)": 25.7, "r²SCAN-D4": 24.9, "LC-ωPBE-D3(BJ)": 26.6, "CCSD(T)": 26.6, "ωB97M-V in C-PCM": 27.4}], "agreement": {"margin": 4.0, "all methods": {"on_each_member's_sign": {"agree": 4, "disagree": 0}, "on_each_pair's_order": {"agree": 5, "disagree": 0, "too_close_to_tell": 1}}, "PBE0-D3(BJ) against ωB97M-V": {"on_each_member's_sign": {"agree": 4, "disagree": 0}, "on_each_pair's_order": {"agree": 5, "disagree": 0, "too_close_to_tell": 1}, "mean_difference": -0.2, "mean_absolute_difference_as_percent_of_the_mean_size": 1.0, "mean_absolute_difference_in_changes_between_members_as_percent_of_their_mean_size": 2.1}, "r²SCAN-D4 against ωB97M-V": {"on_each_member's_sign": {"agree": 4, "disagree": 0}, "on_each_pair's_order": {"agree": 5, "disagree": 0, "too_close_to_tell": 1}, "mean_difference": -0.4, "mean_absolute_difference_as_percent_of_the_mean_size": 2.6, "mean_absolute_difference_in_changes_between_members_as_percent_of_their_mean_size": 8.9}, "LC-ωPBE-D3(BJ) against ωB97M-V": {"on_each_member's_sign": {"agree": 4, "disagree": 0}, "on_each_pair's_order": {"agree": 5, "disagree": 0, "too_close_to_tell": 1}, "mean_difference": 0.15, "mean_absolute_difference_as_percent_of_the_mean_size": 1.5, "mean_absolute_difference_in_changes_between_members_as_percent_of_their_mean_size": 6.3}, "CCSD(T) against ωB97M-V": {"on_each_member's_sign": {"agree": 4, "disagree": 0}, "on_each_pair's_order": {"agree": 5, "disagree": 0, "too_close_to_tell": 1}, "mean_difference": 0.625, "mean_absolute_difference_as_percent_of_the_mean_size": 3.2, "mean_absolute_difference_in_changes_between_members_as_percent_of_their_mean_size": 3.2}, "ωB97M-V in C-PCM against ωB97M-V": {"on_each_member's_sign": {"agree": 4, "disagree": 0}, "on_each_pair's_order": {"agree": 5, "disagree": 0, "too_close_to_tell": 1}, "mean_difference": 0.95, "mean_absolute_difference_as_percent_of_the_mean_size": 7.7, "mean_absolute_difference_in_changes_between_members_as_percent_of_their_mean_size": 18.6}}}]}